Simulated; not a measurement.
{"formula": "LaIrPdGa2", "space_group": "P4/nmm", "property": "relaxed structure and formation energy", "method": {"name": "r²SCAN", "program": "dft", "known_error": "On alloys and other crystals with few anions or none in our tests, it missed measured formation enthalpies by 0.05 eV per atom and volumes by 1.5% on average. Its competing phases and elements may have used any of our builds. Put on one zero, their energies agreed within 0.13 meV per atom in nine of ten, but about one magnetic run in fifty ended in another state."}, "notes": ["A learned potential took the relaxation's first steps, and DFT finished it. No distortion of lower symmetry was looked for, except any that an order of spins or orbitals brings, so the crystal may be unstable against one.", "The values with spin–orbit coupling rest on a further run, with no atom moved. All the others leave it out.", "The hull is built from a list of measured and predicted phases of these elements, in the same method. Most of those were relaxed by a learned potential and then loosely by DFT, which in a few left the potential's cell as it was.", "In our tests the cohesive energies of 22 transition metals missed by 0.4 eV per atom on average, and a compound carries its elements' errors in proportion.", "The states at the Fermi level are averaged over about 0.1 eV.", "A label such as Ga1 counts that element's sites, in the structure's order.", "Our list of phases has no other structure of this formula, so none was compared."], "caution": "Some of these results are doubtful; see the notes after them.", "structure": {"origin_choice": 2, "cell": {"a": 4.375, "c": 10.075}, "sites": [["La", "2c", 0.25, 0.25, 0.2542], ["Ir", "2c", 0.25, 0.25, 0.6298], ["Pd", "2a", 0.75, 0.25, 0], ["Ga", "2b", 0.75, 0.25, 0.5], ["Ga", "2c", 0.25, 0.25, 0.8743]], "relaxed_in": "r²SCAN", "before_relaxation": {"source": "a guess, made by putting other elements into another crystal's structure, and relaxing or resizing it with learned potentials", "space_group": "P4/nmm", "origin_choice": 2, "cell": {"a": 4.35, "c": 10.138}, "sites": [["La", "2c", 0.25, 0.25, 0.2558], ["Ir", "2c", 0.25, 0.25, 0.6295], ["Pd", "2a", 0.75, 0.25, 0], ["Ga", "2b", 0.75, 0.25, 0.5], ["Ga", "2c", 0.25, 0.25, 0.8728]]}}, "values": {"formation_energy_eV_per_atom": -0.84, "energy_above_hull_meV_per_atom": 6, "cohesive_energy_eV_per_atom": 5.01, "band_gap_eV": 0.0, "states_at_fermi_level_per_eV_per_atom": 0.76, "unenhanced_sommerfeld_coefficient_mJ_per_K2_per_mol_of_atoms": 1.78, "density_g_per_cm3": 9.94, "volume_Å3_per_atom": 19.29, "magnetic_order": "none", "formation_energy_with_spin_orbit_eV_per_atom": -0.836, "band_gap_with_spin_orbit_eV": 0.0, "states_at_fermi_level_with_spin_orbit_per_eV_per_atom": 0.72, "dimensions_of_bonding": 3, "is_polar": false, "nearest_neighbours_Å": {"Ir–Ga": 2.46, "Pd–Ga": 2.53, "La–Ga": 3.3}, "neighbours": {"La": "8 Ga (4 at 3.30 and 4 at 3.35 Å), 4 Ir at 3.31 Å and 4 Pd at 3.37 Å", "Ir": "5 Ga (1 at 2.46 and 4 at 2.55 Å) and 4 La at 3.31 Å", "Pd": "4 Ga at 2.53 Å, 4 Pd at 3.09 Å and 4 La at 3.37 Å [distorted cuboctahedron]", "Ga1": "4 Ir at 2.55 Å, 4 Ga at 3.09 Å and 4 La at 3.30 Å", "Ga2": "1 Ir at 2.46 Å, 4 Pd at 2.53 Å and 4 La at 3.35 Å"}, "lowest_mixture_of_other_formulas": [{"formula": "LaIr2Ga2", "space_group": "P4/nmm", "share_of_atoms": 0.5, "formation_energy_eV_per_atom": -0.823, "structure_is_from": "OQMD"}, {"formula": "LaPd2Ga2", "space_group": "P4/nmm", "share_of_atoms": 0.5, "formation_energy_eV_per_atom": -0.87, "structure_is_from": "the Materials Project"}], "energy_above_that_mixture_meV_per_atom": 6}, "notes_on_the_results": {"notes": ["In a separate calculation of its elastic constants at 0 K, a strain lowered the structure's energy, so it came out mechanically unstable. These values are for it undistorted.", "The formation energy is relative to double hcp La, fcc Ir, fcc Pd (ferromagnetic in r²SCAN, unlike the real metal; the moments lower that metal by about 10 meV per Pd atom) and α-Ga.", "The relaxed crystal is itself among the listed phases, one built by analogy with a form of LaPdPtGa₂.", "No lower state came from starting with parallel or opposed spins."]}, "run_times": {"relaxation_and_ground_state": ["The learned potential PET-MAD, first guess at the structure, which DFT may not use (10 atoms): 21 s on 4 vCPUs (Intel Xeon).", "r²SCAN single point, 8 runs (10 atoms): from 12 s (196 k-points, light settings) to 30 s (192 k-points, spin-polarised, light settings) on 4 vCPUs (AMD EPYC), summing to 2.5 min.", "r²SCAN single point, 4 runs (20 atoms, spin-polarised, light settings): from 13 s (98 k-points) to 29 s (96 k-points) on 16 vCPUs (AMD EPYC), summing to 79 s.", "r²SCAN relaxation (10 atoms, 196 k-points, 6 steps): 27 s on 4 vCPUs (AMD EPYC).", "r²SCAN relaxation (10 atoms, 486 k-points, 5 steps): 19 s on 16 vCPUs (AMD EPYC).", "r²SCAN single point with band energies (10 atoms, 256 k-points, bands at 126 k-points): 10 s on 16 vCPUs (AMD EPYC).", "r²SCAN single point with density of states (10 atoms, 147 k-points, 1,176-point k-mesh for the density of states): 11 s on 16 vCPUs (AMD EPYC).", "r²SCAN+SOC single point with density of states (10 atoms, 147 k-points, 1,176-point k-mesh for the density of states): 31 s on 16 vCPUs (AMD EPYC).", "Together these used 53 vCPU-minutes."]}}